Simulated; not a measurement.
{"formula": "ScZrIn2", "space_group": "P4/mmm", "property": "surface energy and work function", "of": {"face": "(1 0 0)", "terminations": ["2 In, with ScZr at 1.58 Å beneath it as cut", "ScZr, with 2 In at 1.58 Å beneath it as cut"]}, "method": {"name": "r²SCAN on a slab", "program": "dft", "known_error": "In our r²SCAN tests on four faces of Fe and Ni, work functions were 0.25 to 1.0 eV too low, and Fe's mean surface energy matched measurement; other magnets' are untested."}, "notes": ["The slab was started in the crystal's magnetic order, and no other was tried at the face.", "The surface stress is rough: in our test on one face of a metal, it went from 0.8 to 1.9 N/m with the mesh and the thickness.", "The moments are sizes, for each element's outermost atoms, however deep those lie. Each is within a sphere whose radius is about 0.4 of its atom's shortest bond, so a change in that bond at the face changes the value by that alone.", "The slab's two sides differ, so its energy and stress are their means, and any pair of numbers is in the order of the terminations.", "The slab is bare and stoichiometric. A learned potential (PET-OMat) chose its cut and starting positions, from which r²SCAN relaxed it, with its middle held. A reconstruction may have been missed, and no other thickness was tried.", "The remaining notes are on the crystal's structure and ground state.", "r²SCAN can give a metal moments that are too large, or that the real one lacks, and can choose the wrong order."], "caution": "The crystal's structure or ground state is in some doubt; see the notes after the results.", "structure": {"cell": {"a": 3.16, "c": 8.842}, "sites": [["Sc", "1a", 0, 0, 0], ["Zr", "1b", 0, 0, 0.5], ["In", "2h", 0.5, 0.5, 0.2495]], "relaxed_in": "r²SCAN", "starting_structure": "a calculated one from the Alexandria database", "slab": {"atoms": 16, "thickness_A": 12.6, "surface_cell": {"a": 3.16, "b": 8.84, "gamma": 90.0}}}, "values": {"mean_surface_energy_J_per_m2": 1.49, "work_function_eV": [4.16, 3.33], "mean_tensile_surface_stress_averaged_over_directions_N_per_m": 0.6, "outer_atoms_move_out_from_slab_middle_A": [{"In": -0.06}, {"Sc": -0.09, "Zr": -0.19}], "moment_within_spheres_of_topmost_atoms_μB": [{"Sc": 0.15}, {"Sc": 0.6}], "their_moment_within_spheres_in_the_crystal_μB": [{"Sc": 0.43}, {"Sc": 0.43}]}, "ground_state": {"method": "r²SCAN", "program": "dft", "energy_above_hull_meV_per_atom": 2, "magnetic_order": "ferromagnetic", "kind_of_order_is_decided_in_this_method": false}, "notes_on_the_results": {"notes": ["The cut breaks 14.3 Sc–In (3.14 Å), 14.3 Zr–In (3.15 Å), 7.2 In–In (3.16 Å), 3.6 Sc–Sc (3.16 Å) and 3.6 Zr–Zr (3.16 Å) bonds per nm², for the two new faces together.", "Another cut of this face gives 1.41 J/m².", "The remaining notes are on the crystal's structure and ground state.", "The magnetic order is undecided, since the lowest states are too close to rank with confidence."]}, "run_times": {"this_property": ["The learned potential PET-OMat, first guess at the structure, which DFT may not use (4 atoms): 10 s on 4 vCPUs (AMD EPYC).", "The learned potential PET-OMat, screening and relaxations of candidate slabs, 3 runs (at most 96 atoms): from 21 s (1 face) to 1.8 min (14 faces) on 16 vCPUs (AMD EPYC), summing to 2.6 min.", "r²SCAN relaxation in a fixed cell, 5 runs (spin-polarised, cell with vacuum): from 30 s (16 atoms, 60 k-points, 4 steps) to 1.7 min (16 atoms, 48 k-points, 5 steps) on 16 vCPUs, summing to 4.1 min.", "r²SCAN single point, 3 runs (16 atoms, spin-polarised, cell with vacuum): from 28 s (90 k-points) to 2.6 min (126 k-points) on 16 vCPUs, summing to 3.7 min.", "r²SCAN single point, 5 runs (spin-polarised): from 23 s (4 atoms, 2,592 k-points) to 55 s (8 atoms, 324 k-points, cell with vacuum) on 4 vCPUs (AMD EPYC), summing to 3.4 min.", "Together these used 3.0 vCPU-hours.", "These runs were for 4 cuts of its faces together."]}}